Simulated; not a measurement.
{"formula": "Hf2Zn3Ga", "space_group": "Pmm2", "property": "optical response and colour of a metal", "method": {"name": "r²SCAN", "program": "dft", "known_error": "In our tests on 21 metals, its reflectance near 633 nm missed the measured one by 4 percentage points in the median, but by 19 to 28 in copper, TiN and AuAl₂, and in an earlier test by 38 in VN."}, "notes": ["The spectrum is that of independent particles, without local fields or spin–orbit coupling. The free electrons' damping isn't calculated, but taken as 0.1 eV. The transitions between bands are smeared by 0.1 eV, and their lifetimes, which would smooth peaks and dips, are left out.", "A reflectance is a flat surface's at normal incidence, and the colour is that of its mirror reflection in daylight. They and ε are means over polarisations. The film is free-standing and has that mean ε, and the sunlight is AM1.5G. The sphere is far smaller than the wavelength, and a value for a range is a mean over photon energy. The dip is the lowest clear local minimum from 390 to 750 nm, and its place is only rough.", "The lowest plasmon is taken as the first energy at which ε₁ rises through zero with an ε₂ under 2, or under 5 if that zero is sharp. The strongest peak of energy loss can lie far higher. Over 8 eV ε₁ often grazes zero, so the plasmon can be many eV wide, and another zero could have counted. Its energy hasn't been tested against measurement."], "values": {"unscreened_plasma_energy_of_free_electrons_eV": 4.0, "least_unscreened_plasma_energy_over_polarisations_eV": 3.48, "polarisation_of_plasmon_and_onset": "along a", "lowest_plasmon_eV": 15.92, "interband_onset_eV": null, "reflectance_percent": {"450 nm": 43, "550 nm": 48, "633 nm": 49, "650 nm": 49}, "permittivity_at_633_nm": {"ε1": 3.6, "ε2": 17}, "dip_in_reflectance": {"wavelength_nm": 420, "reflectance_percent": 40}, "interband_ε2": {"0.5 eV": 31, "0.75 eV": 26, "1 eV": 22, "1.25 eV": 23, "1.5 eV": 25, "2 eV": 17, "3 eV": 12, "5 eV": 13}, "colour_CIELAB": {"L*": 75, "a*": 0, "b*": 5, "C*": 5}, "sunlight_absorbed_by_an_opaque_piece_percent": 48, "daylight_through_a_10_nm_film_percent": 28, "width_of_hyperbolic_range_eV": 0.0, "absorption_of_a_small_sphere_in_water_um2_per_um3": {"400 to 700 nm": 14, "700 to 1350 nm": 5.6}, "mean_interband_ε2_from_800_to_2500_nm": 24}, "structure": {"cell": {"a": 3.154, "b": 4.264, "c": 7.374}, "sites": [["Hf", "1a", 0, 0, 0], ["Hf", "1b", 0, 0.5, 0.4982], ["Zn", "1c", 0.5, 0, 0.3363], ["Zn", "1c", 0.5, 0, 0.6676], ["Zn", "1d", 0.5, 0.5, 0.8287], ["Ga", "1d", 0.5, 0.5, 0.1645]], "relaxed_in": "r²SCAN", "starting_structure": "a calculated one from the Alexandria database"}, "ground_state": {"method": "r²SCAN", "program": "dft", "energy_above_hull_meV_per_atom": 6, "magnetic_order": "none"}, "notes_on_the_results": {"notes": ["The free electrons' plasma energy is 4.00 eV (4.8 along a, 3.5 along b and 3.5 along c). The plasmon is given for light polarised along a, where the crystal conducts best. That polarisation's ε₁ first rises through zero at 1.26 eV, but with an ε₂ of 25 that is too damped to count as a plasmon. The lowest zero that is sharp, or has little loss, is the plasmon at 15.92 eV.", "Up to 8 eV, the mean ε₂ of the transitions between bands has a local peak of 16 at 4.5 eV. For light polarised along a, the ε₂ of the transitions between bands is already over 1 at 0.3 eV, the lowest energy that is looked at, so no onset is given. A clear window, in which it stays under 1 just above the plasmon, is looked for only where the plasmon lies under 5 eV.", "At 633 nm, by axis, ε is −2.9 + 20i along a, 7.3 + 16i along b and 6.5 + 16i along c. Depending on the polarisation, it reflects 56% along a, 46% along b and 45% along c, a contrast of 11 points.", "The absorption of a small sphere of it in water has no strong, clear peak between 0.5 and 5 eV, but rises to 41 μm² per μm³ by 5 eV. The sphere's plasmon needs ε₁ near −3.5 and a small ε₂.", "From 1.56 eV to 2.59 eV, ε₁ is negative for one polarisation and positive for another, and that is the widest of several such stretches. But to count as hyperbolic it has to be larger in size than ε₂ in both, and no such range is 0.05 eV wide. Within that stretch it comes nearest at 2.12 eV, where ε is −3.4 + 17i along a, 6.8 + 17i along b and 6.2 + 16i along c.", "The remaining notes are on the crystal's structure and ground state.", "The crystal lies 6 meV per atom above another structure of this formula, one from Alexandria in space group Fmmm."]}, "run_times": {"this_property": ["r²SCAN single point with independent-particle optics (6 atoms, 600 k-points, 300-point k-mesh for the optics, 93 bands, k·p interpolation between the k-points): 60 s on 4 vCPUs (AMD EPYC)."]}}